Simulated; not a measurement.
{"formula": "MgSnSb2", "space_group": "I-42d", "property": "Pockels effect", "method": {"name": "r²SCAN perturbation theory for χ⁽²⁾, the Raman tensors and the Born charges, and r²SCAN+rVV10 finite displacements for the vibrations at Γ, in a clamped cell at 0 K and at low optical frequency", "program": "The DFT code, with our own scripts for combining those by Veithen, Gonze and Ghosez's formula", "known_error": "In our tests on three crystals whose gaps in r²SCAN are under 1.5 eV, CdSe's r was 0.9 times the measured one, GaAs's 1.4 times, and CuCl's had the wrong sign."}, "notes": ["r is in Voigt's notation, with x, y and z along a, b and c. Symmetry gives the entries that aren't listed, and all change sign in the inverted crystal.", "Each largest value is over all polarisations of the light and directions of the field. The field's sense, which isn't given, is the one that makes r positive, and its parts' signs follow that.", "A field E changes the refractive index n by −n³rE/2.", "The values leave out spin–orbit coupling.", "The remaining notes are on the crystal's structure and ground state.", "Without spin–orbit coupling, a narrow gap in r²SCAN+rVV10 of a compound of Sb, Te, Hg or Tl can be too wide as well as too narrow.", "With spin–orbit coupling a gap in r²SCAN+rVV10 is usually too narrow, so it needn't be nearer the real one than the gap without."], "values": {"largest_r_pm_per_V": 7.46, "largest_n3r_pm_per_V": 305, "largest_n3r_over_the_permittivity_along_the_field_pm_per_V": 22.5, "of_the_largest_r": {"light_polarised": "at θ = 57° from z and φ = 45° from x", "field": "at θ = 50° from z and φ = 45° from x", "electrons_part_pm_per_V": 8.42, "ions_part_pm_per_V": -0.96, "clamped_permittivity_along_the_field": 13.6, "vibrations_that_give_most": [{"frequency_cm-1": 256, "part_pm_per_V": -0.43, "kinetic_energy": "84% on Mg and 16% on Sb"}, {"frequency_cm-1": 181, "part_pm_per_V": -0.33, "kinetic_energy": "53% on Sb and 47% on Sn"}, {"frequency_cm-1": 66, "part_pm_per_V": 0.31, "kinetic_energy": "68% on Sb and 25% on Sn"}]}, "r_pm_per_V": {"r63": -6.76, "r41": -6.29}, "electrons_parts_pm_per_V": {"r63": -7.61, "r41": -7.11}, "ions_parts_pm_per_V": {"r63": 0.85, "r41": 0.82}, "refractive_indices_for_light_polarised": {"across c": 3.408, "along c": 3.525}}, "structure": {"cell": {"a": 6.538, "c": 12.842}, "sites": [["Mg", "4a", 0, 0, 0], ["Sn", "4b", 0, 0, 0.5], ["Sb", "8d", 0.249, 0.25, 0.125]], "relaxed_in": "r²SCAN+rVV10", "starting_structure": "a calculated one, made by putting other elements into a structure from the Materials Project or the Crystallography Open Database and relaxing it with the learned potential PET-OMat"}, "ground_state": {"method": "r²SCAN+rVV10", "program": "dft", "energy_above_hull_meV_per_atom": 22, "magnetic_order": "none"}, "notes_on_the_results": {"notes": ["The electrons' response keeps r²SCAN's own gap, which is about 0.8 eV on its k-mesh, though a mesh can miss the band edges. The cell is clamped, as above its acoustic resonances, so the part that a piezoelectric strain adds is left out.", "The product n³r is largest for about the same light and field as r.", "The ratio of n³r to the clamped permittivity along the field is largest for about the same light and field as r."]}, "run_times": {"this_property": ["r²SCAN DFPT Raman tensors and χ⁽²⁾ with their ground state (8 atoms, 4×4×4 k-mesh, 7×7×7 k-mesh for the density and further k-points of its own for the field's response): 27 min on 16 vCPUs (AMD EPYC).", "r²SCAN+rVV10 finite-difference Γ-point phonons with their ground state (8 atoms, 75 k-points): 63 s on 4 vCPUs (AMD EPYC 9R45).", "r²SCAN DFPT permittivity and Born charges with their ground state (8 atoms, 75 k-points, further k-points of its own for the field's response): 1.8 min on 4 vCPUs (Intel Xeon 6975P-C).", "Together these used 7.3 vCPU-hours."]}}